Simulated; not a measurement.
{"formula": "C8H6Br3NO", "space_group": "Pca2_1", "property": "orbital make-up of the electronic states", "method": {"name": "r²SCAN+rVV10, with Löwdin's projections of the states", "program": "our DFT code", "known_error": "In our tests on 61 crystals, our DFT code and VASP agreed within 0.05 eV on a centre and 1 point on a share nine times in ten, but another choice of orbitals often changes a share by 10 to 60% of itself, and typically moves a centre by 0.1 eV, or by 0.3 for an early metal's d and 0.7 for a metal's p."}, "notes": ["Our DFT code projects the states on free atoms' orbitals, made orthogonal by Löwdin's method, and our own script averages over energy, so counts and shares are approximate.", "A shell's centre is the mean energy of the middle 80% of its filled states, over all its element's atoms, and its marks are the means around their 10% and 90% points. Its count includes its share of the bonds, so a formally empty shell has one too.", "Energies are from the valence-band top, and states are counted down to −12 eV. A shell may have gaps between its marks, so its centre is a mean and needn't be a level. Weight in a distant band can pull a mark far out, and the centre too.", "The shares of the highest filled and the lowest empty state are means over any states that are degenerate with them. Those within 0.3 eV can differ, since a flatter band nearby can outweigh that state.", "The rest of the states lies in shells that aren't named, such as most elements' outer s, or in no orbital, as between the atoms.", "These states are calculated without spin–orbit coupling, which would split Br 4p.", "The remaining notes are on the crystal's structure and ground state.", "In a crystal of molecules, the gap in r²SCAN+rVV10 was typically 35 to 45% narrower than by G₀W₀ in our tests."], "caution": "Some of these results are doubtful; see the notes after them.", "values": {"filled_shells": {"C 2p": {"electrons_per_atom": 2.7, "centre_eV": -4.71, "lower_mark_eV": -9.3, "upper_mark_eV": -0.7}, "H 1s": {"electrons_per_atom": 0.7, "centre_eV": -5.79, "lower_mark_eV": -9.8, "upper_mark_eV": -2.9}, "O 2p": {"electrons_per_atom": 4.6, "centre_eV": -3.48, "lower_mark_eV": -7.0, "upper_mark_eV": -0.8}, "N 2p": {"electrons_per_atom": 3.7, "centre_eV": -5.92, "lower_mark_eV": -10.3, "upper_mark_eV": -0.9}, "Br 4p": {"electrons_per_atom": 5.0, "centre_eV": -2.28, "lower_mark_eV": -5.8, "upper_mark_eV": -1.0}}, "shares_within_0.3_eV_of_the_valence_band_top_percent": {"C 2p": 66, "N 2p": 17, "O 2p": 9, "Br 4p": 7, "the rest": 1}, "shares_within_0.3_eV_of_the_conduction_band_bottom_percent": {"Br 4p": 44, "C 2p": 22, "O 2p": 3, "N 2p": 1, "H 1s": 1, "the rest": 29}, "shares_of_the_highest_filled_state_percent": {"C 2p": 68, "N 2p": 18, "O 2p": 9, "Br 4p": 4, "the rest": 1}, "shares_of_the_lowest_empty_state_percent": {"Br 4p": 43, "C 2p": 23, "O 2p": 2, "H 1s": 1, "N 2p": 1, "the rest": 30}}, "structure": {"cell": {"a": 10.094, "b": 9.069, "c": 11.522}, "sites": [["C", "4a", 0.1318, 0.0954, 0], ["C", "4a", 0.1468, 0.2764, 0.4897], ["C", "4a", 0.1407, 0.2159, 0.074], ["C", "4a", 0.1571, 0.1563, 0.4157], ["C", "4a", 0.165, 0.5209, 0.17], ["C", "4a", 0.2041, 0.6567, 0.2443], ["C", "4a", 0.2317, 0.0656, 0.92], ["C", "4a", 0.2486, 0.3071, 0.5678], ["H", "4a", 0.0463, 0.0234, 0.0058], ["H", "4a", 0.0614, 0.3486, 0.4879], ["H", "4a", 0.0626, 0.239, 0.1354], ["H", "4a", 0.0784, 0.1338, 0.354], ["H", "4a", 0.1398, 0.4603, 0.6612], ["H", "4a", 0.2232, 0.9723, 0.8617], ["O", "4a", 0.0501, 0.5061, 0.1384], ["N", "4a", 0.2346, 0.4311, 0.641], ["Br", "4a", 0.0506, 0.7326, 0.3258], ["Br", "4a", 0.1586, 0.6109, 0.8574], ["Br", "4a", 0.2327, 0.8066, 0.6349]], "relaxed_in": "r²SCAN+rVV10", "starting_structure": "a measured one from the Crystallography Open Database"}, "ground_state": {"method": "r²SCAN+rVV10", "program": "our DFT code", "energy_above_hull_meV_per_atom": 301, "magnetic_order": "none"}, "notes_on_the_results": {"notes": ["What a shell has below the lowest energy that is counted, as in the 2s bands of N, O and F, is left out, so its count can be short. That limit may run through a band here, so the marks and centres of N 2p may depend on it."]}, "run_times": {"this_property": ["Our DFT code, r²SCAN+rVV10 single point with density of states (76 atoms, 3×3×3 k-mesh, 180-point k-mesh for the density of states): 7.7 min on 16 vCPUs (Intel Xeon)."]}}